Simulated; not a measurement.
{"formula": "ZnSiSb2", "space_group": "I-42d", "property": "relaxed structure and formation energy", "method": {"name": "r²SCAN+rVV10", "program": "dft", "known_error": "On compounds with a large volume per atom in our tests, it missed measured formation enthalpies by 0.06 eV per atom and volumes by 1.7% on average. Its competing phases and elements may have used one too. Put on one zero, their energies agreed within 0.13 meV per atom in nine of ten, but about one magnetic run in fifty ended in another state."}, "notes": ["A learned potential took the relaxation's first steps, and DFT finished it. No distortion of lower symmetry was looked for, except any that an order of spins or orbitals brings, so the crystal may be unstable against one.", "The values with spin–orbit coupling rest on a further run, with no atom moved. All the others leave it out.", "The hull is built from a list of measured and predicted phases of these elements, in the same method. Most of those were relaxed by a learned potential and then loosely by DFT, which in a few left the potential's cell as it was.", "The formation energy is relative to hcp Zn, diamond Si and rhombohedral Sb.", "Our list of phases has no other structure of this formula, so none was compared.", "Without spin–orbit coupling, a narrow gap in r²SCAN+rVV10 of a compound of Sb, Te, Hg or Tl can be too wide as well as too narrow.", "With spin–orbit coupling a gap in r²SCAN+rVV10 is usually too narrow, so it needn't be nearer the real one than the gap without."], "structure": {"cell": {"a": 6.038, "c": 11.898}, "sites": [["Zn", "4a", 0, 0, 0], ["Si", "4b", 0, 0, 0.5], ["Sb", "8d", 0.2541, 0.25, 0.125]], "relaxed_in": "r²SCAN+rVV10", "before_relaxation": {"source": "a calculated one from the Alexandria database", "space_group": "I-42d", "cell": {"a": 6.131, "c": 12.075}, "sites": [["Zn", "4a", 0, 0, 0], ["Si", "4b", 0, 0, 0.5], ["Sb", "8d", 0.255, 0.25, 0.125]]}}, "values": {"formation_energy_eV_per_atom": -0.002, "energy_above_hull_meV_per_atom": 40, "cohesive_energy_eV_per_atom": 3.02, "band_gap_eV": 0.83, "gap_is_direct": false, "least_direct_gap_eV": 1.03, "density_g_per_cm3": 5.16, "volume_Å3_per_atom": 27.11, "magnetic_order": "none", "formation_energy_with_spin_orbit_eV_per_atom": 0.0, "band_gap_with_spin_orbit_eV": 0.64, "least_direct_gap_with_spin_orbit_eV": 0.86, "dimensions_of_bonding": 3, "is_polar": false, "nearest_neighbours_Å": {"Si–Sb": 2.59, "Zn–Sb": 2.62}, "neighbours": {"Zn": "4 Sb at 2.62 Å [tetrahedron]", "Si": "4 Sb at 2.59 Å [tetrahedron]", "Sb": "2 Si at 2.59 Å and 2 Zn at 2.62 Å"}, "lowest_mixture_of_other_formulas": [{"formula": "ZnSb2", "space_group": "P2_1/c", "share_of_atoms": 0.75, "formation_energy_eV_per_atom": -0.056, "structure_is_by_analogy": true}, {"formula": "Si", "share_of_atoms": 0.25}], "energy_above_that_mixture_meV_per_atom": 40}, "notes_on_the_results": {"notes": ["The relaxed crystal is itself among the listed phases, one built by analogy with a form of ZnSnSb₂.", "No moments survive from a start with parallel spins.", "The band gap is indirect, from Γ to the zone-boundary point k = (0.5, 0.5, 0). The least direct gap lies at Γ. Here k is in the reciprocal axes of the conventional cell."]}, "run_times": {"relaxation_and_ground_state": ["The learned potential PET-MAD, first guess at the structure, which DFT may not use (8 atoms): 12 s on 4 vCPUs (Intel Xeon).", "r²SCAN+rVV10 single point, 4 runs (8 atoms): from 6 s (75 k-points) to 12 s (75 k-points, spin-polarised) on 4 vCPUs (AMD EPYC), summing to 35 s.", "r²SCAN+rVV10 relaxation (8 atoms, 5×5×5 k-mesh, 5 steps): 15 s on 4 vCPUs (AMD EPYC).", "r²SCAN+rVV10 single point with band energies, 2 runs (8 atoms, 5×5×5 k-mesh): 8 s (bands at 24 k-points) and 11 s (bands at 70 k-points) on 4 vCPUs (AMD EPYC).", "r²SCAN+rVV10+SOC single point with band energies, 2 runs (8 atoms, 75 k-points): 8 s (bands at 9 k-points) and 11 s (with a search for the band edges over many further k-points) on 16 vCPUs (AMD EPYC).", "Together these used 10 vCPU-minutes."]}}